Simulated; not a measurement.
{"what": "The passage of one S atom through graphene with a Stone–Wales defect.", "series": ["Non-metal atoms through graphene with a Stone–Wales defect (the atom changes)", "S atoms through openings in graphene (the opening changes)", "S atoms through sheets with a Stone–Wales defect (the sheet changes)"], "method": "Plane-wave PAW DFT in VASP 6.6.1, with Gaussian smearing of 0.05 eV, and a correction of the energy for the cell's dipole. Structures, and every value that names no other method, are from r²SCAN+rVV10 on a shifted 2×2 k-mesh, at its own lattice constant. Structures, paths and vibrations are on quicker settings (450 eV, coarser grids and softer datasets), and the values under energies are single points at 500 eV. At each minimum and top the next lower total moment was tried too. So was the next higher, if the free guest and the empty sheet have that much, if moments were opposed, or if the gap for turning a spin was under 1.2 eV. Where a low-lying state had two or more unpaired electrons on separate atoms, one start with those opposed was tried as well. Each value under energies includes the change that r²SCAN+rVV10 gave on a shifted 4×4 k-mesh. The periodic cell is neutral, with one guest, and the sheet free-standing, with no substrate or field. Spin is collinear, with no spin–orbit coupling. Energies are static, with no zero-point or thermal terms, except where they say so.", "search": "The learned potential PET-MAD-S 1.6 proposed the structures: it dropped the atom on up to ten spots of each face (or of one, where they're alike) and put it at 16 random places in the sheet, all within 2.5 Å of the defect's middle, and relaxed 14 ways through, of which 2 had their minima relaxed in DFT. The minima and tops given here were then relaxed in r²SCAN+rVV10, with every atom free and the cell fixed, by our own optimiser. A hop's images were roughly relaxed across it, each with a spring to its proposed place, and its saddle was then converged with no spring. A saddle's order was tested only in the guest's own vibrations. The atom was also dropped into the widest channel in r²SCAN+rVV10 itself, and straight over the potential's best landing if that lay within the sheet and no other drop had reached it. The path is the lowest over all those hops, which may be joined through copies by symmetry. Hops that looked far lower than the highest weren't climbed. No path was tried on which the atom stays behind in place of one of the sheet's, or carries one away, so a lower route may exist.", "lab_check": "This kind missed its only measured barrier: r²SCAN+rVV10 gives 4.2 eV for H through flat graphene, four times the 1.0 eV that one lab infers for it (Sun et al., arXiv:1912.09220), perhaps of another process. H's binding to graphene is within 3% of a value inferred from its lifetime on graphite, and Si's bond in graphene's vacancy within 4% of its imaged length. Six of seven observed sites or moments are right. The exception is H on h-BN, which is seen on B in a thin film, and here rests unbonded. Nothing is checked for the chalcogenides, or for a barrier at a defect.", "known_errors": "The search can miss a lower path or minimum. Two random cases that were searched again, harder and from another seed, gave the same within 1 meV, which is too few to say how often. The cell's size is still untested for atoms. The other functionals are at the main one's lattice constant, so part of their spread is strain. In graphene and h-BN, RPBE gains about 0.8 eV for each Å by which the sheet's bonds lengthen in all, which can be most of a low barrier, and rev-vdW-DF2 a third of that. ", "definitions": "A minimum counts if the guest has pulled none of the sheet's atoms from its place and lies within 3.3 Å of the defect's axis, or else only where no other was found. A landing is the lowest such one that an atom dropped from that side relaxed into, which can lie within the sheet, or any lower one on the paths at over 0.5 Å from the middle on that side, if the way from there has the same top. A barrier is the path's top over that landing, so it leaves out the energy to get away again afterwards. The binding energy is the free atom's and the empty sheet's, less that of the deepest minimum that counts, which needn't lie on the path. A height is over the sheet's middle plane, as that lies about the atom. ", "empty_sheet": {"cell": "C72", "lattice_constant_A": 2.456, "faces_are_alike": true, "widest_straight_channel_radius_to_the_nuclei_A": 1.5, "buckling_A": 1.26, "cell_moment_muB": 0, "about": "It was relaxed from the lowest form that an earlier search, in our DFT code, had found from starts near the plain cut. One whose atoms have hopped to other sites could be lower.", "largest_move_as_the_opening_relaxed_A": 0.67}, "free_atom_moment_muB": {"r²SCAN+rVV10": 2.0, "HSE06+D3(BJ)": 2.0, "rev-vdW-DF2": 2.0, "RPBE+D3(0)": 2.0}, "outcome": "In the atom's deepest minimum the rotated bond has turned back, so the defect is gone, which gains the sheet alone 5.3 eV in r²SCAN+rVV10. The lowest path that was found goes by way of that healed sheet, so its top is no barrier for passing through the defect, and neither that nor a binding energy is given.", "landing_from_above": {"height_A": 1.98, "nearest_neighbours_A": {"C": [1.9, 1.9]}, "moment_in_the_guest's_paw_sphere_muB": 0.0, "guest_bader_charge_e": -0.11, "largest_move_of_a_sheet_atom_A": 1.21, "sheet_bonds_opened": ["C–C from 1.47 to 2.53 Å", "C–C from 1.47 to 2.53 Å"], "sheet_bonds_made": ["C–C from 2.46 to 1.46 Å", "C–C from 2.46 to 1.46 Å"], "cell_moment_muB": 0}, "top_of_the_path": {"height_A": 1.37, "nearest_neighbours_A": {"C": [1.72, 1.74]}, "moment_in_the_guest's_paw_sphere_muB": 0.03, "guest_bader_charge_e": 0.39, "largest_move_of_a_sheet_atom_A": 2.3, "sheet_bonds_opened": ["C–C from 1.47 to 2.89 Å", "C–C from 1.47 to 2.62 Å"], "cell_moment_muB": 0, "largest_opposed_moments_in_the_atoms'_spheres_muB": {"r²SCAN+rVV10": [0.51, -0.43], "HSE06+D3(BJ)": [0.51, -0.42], "rev-vdW-DF2": [0.44, -0.34], "RPBE+D3(0)": [0.44, -0.35]}, "energy_of_deforming_the_sheet_alone_eV": 7.84}, "path": {"about": "From above to below, in r²SCAN+rVV10 on the quicker settings and the coarser mesh. Energies count from the landing from above, and the images' include the smearing's entropy. Images are only roughly relaxed, on springs, and can lie a few per cent over a saddle. Of two humps in a hop that mirror each other only one was climbed.", "steps": [{"minimum_eV": 0.0, "height_A": 1.98, "nearest_neighbours_A": {"C": [1.9, 1.9]}}, {"hop": "climbed", "top_eV": 5.53, "images_height_A": [1.98, 2.05, 2.07, 1.91, 1.86, 1.7, 1.78, 1.78, 2.05, 2.1, 2.02], "images_eV": [0.0, 0.29, 0.29, 0.1, 0.98, 5.01, 5.53, 5.22, 4.74, 4.71, 4.15], "images_cell_moment_muB": [0.0, 0.0, 0.0, 0.0, 0.0, 2.0, 0.0, 0.0, 0.0, 0.0, 0.0], "its_dips_relaxed": [{"minimum_eV": 0.0, "height_A": 1.98, "nearest_neighbours_A": {"C": [1.9, 1.9]}}]}, {"minimum_eV": 4.15, "height_A": 2.02, "nearest_neighbours_A": {"C": [1.84, 1.84]}}, {"hop": "not climbed, as it looked far lower than the highest"}, {"minimum_eV": 4.64, "height_A": 2.07, "nearest_neighbours_A": {"C": [1.86, 1.86]}}, {"hop": "climbed", "top_eV": 8.14, "images_height_A": [2.07, 1.85, 1.68, 1.42, 1.37, 1.01], "images_eV": [4.64, 4.51, 4.94, 7.21, 8.14, 7.0], "images_cell_moment_muB": [0.0, 0.0, 0.0, 0.0, 0.0, 0.0], "its_dips_relaxed": [{"minimum_eV": 4.51, "height_A": 1.86, "nearest_neighbours_A": {"C": [1.75, 1.76]}}]}, {"minimum_eV": 7.0, "height_A": 1.01, "nearest_neighbours_A": {"C": [1.79, 1.8, 1.84, 1.84]}}, {"hop": "climbed", "top_eV": 7.76, "images_height_A": [1.01, 0.88, 0.56, 0.52, -0.44, -0.85, -1.17, -1.5], "images_eV": [7.0, 7.16, 7.38, 7.76, 7.43, 6.71, 6.19, 5.92], "images_cell_moment_muB": [0.0, 0.0, 2.0, 0.0, 0.0, 0.0, 0.0, 0.0]}, {"minimum_eV": 5.92, "height_A": -1.5, "nearest_neighbours_A": {"C": [1.73, 1.74]}}, {"hop": "not climbed, as it looked far lower than the highest"}, {"minimum_eV": 4.64, "height_A": -2.07, "nearest_neighbours_A": {"C": [1.86, 1.86]}}, {"hop": "not climbed, as it looked far lower than the highest"}, {"minimum_eV": 4.15, "height_A": -2.02, "nearest_neighbours_A": {"C": [1.84, 1.84]}}, {"hop": "a copy of another by symmetry", "top_eV": 5.53, "images_height_A": [-2.02, -2.1, -2.05, -1.78, -1.78, -1.7, -1.86, -1.91, -2.07, -2.05, -1.98], "images_eV": [4.15, 4.71, 4.74, 5.22, 5.53, 5.01, 0.98, 0.1, 0.29, 0.29, 0.0], "images_cell_moment_muB": [0.0, 0.0, 0.0, 0.0, 0.0, 2.0, 0.0, 0.0, 0.0, 0.0, 0.0], "its_dips_relaxed": [{"minimum_eV": 0.0, "height_A": -1.98, "nearest_neighbours_A": {"C": [1.9, 1.9]}}]}, {"minimum_eV": 0.0, "height_A": -1.98, "nearest_neighbours_A": {"C": [1.9, 1.9]}}], "crosses_this_far_from_the_axis_A": 0.6}, "structures": {"about": "Cartesian positions in Å, from r²SCAN+rVV10, of the guest and then of 24 of the sheet's atoms about its way.", "cell": [[14.737, 0.0, 0.0], [-7.368, 12.762, 0.0], [0.0, 0.0, 14.0]], "empty": ["C -0.31 -0.54 -0.23", "C 0.31 0.54 0.23", "C -1.69 2.41 0.22", "C -0.36 1.84 0.39", "C -1.77 3.87 0.26", "C 0.36 -1.84 -0.39", "C 1.69 -2.41 -0.22", "C 1.77 0.61 0.39", "C 2.93 -0.25 0.22", "C 0.72 2.67 0.63", "C 1.95 1.96 0.63", "C -0.60 4.67 0.39", "C 0.66 4.05 0.57", "C 2.92 -1.69 0.00", "C 3.17 2.60 0.57", "C -4.24 -0.40 -0.26", "C -3.17 -2.60 -0.57", "C -2.93 0.25 -0.22", "C -1.77 -0.61 -0.39", "C -4.18 2.41 0.00", "C -2.92 1.69 0.00", "C -0.66 -4.05 -0.57", "C -1.95 -1.96 -0.63", "C -0.72 -2.67 -0.63"], "landing_from_above": ["S 0.00 0.00 2.24", "C 0.65 -0.37 0.49", "C -0.65 0.37 0.49", "C -1.84 2.49 0.09", "C -0.62 1.80 0.19", "C -1.84 3.90 0.00", "C 0.62 -1.81 0.19", "C 1.84 -2.49 0.09", "C 1.87 0.37 0.19", "C 3.08 -0.35 0.09", "C 0.60 2.48 0.10", "C 1.85 1.77 0.10", "C -0.61 4.61 -0.02", "C 0.61 3.90 0.00", "C 3.07 -1.77 0.08", "C 3.07 2.48 0.00", "C -4.30 -0.36 0.00", "C -3.07 -2.48 0.00", "C -3.08 0.35 0.09", "C -1.87 -0.37 0.19", "C -4.29 2.48 0.01", "C -3.07 1.77 0.08", "C -0.61 -3.90 0.00", "C -1.85 -1.77 0.10", "C -0.60 -2.48 0.10"], "top_of_the_path": ["S -0.60 0.93 2.06", "C 0.49 -1.19 1.83", "C 0.86 0.08 1.63", "C -1.85 2.58 0.36", "C -0.60 2.08 0.80", "C -1.85 3.95 -0.02", "C 0.56 -2.12 0.82", "C 1.82 -2.58 0.37", "C 1.93 0.55 0.83", "C 3.04 -0.31 0.49", "C 0.63 2.63 0.41", "C 1.88 1.91 0.46", "C -0.63 4.66 -0.14", "C 0.61 3.96 -0.07", "C 3.02 -1.77 0.40", "C 3.07 2.54 0.04", "C -4.32 -0.35 0.09", "C -3.10 -2.50 -0.01", "C -3.09 0.35 0.31", "C -1.96 -0.45 0.47", "C -4.29 2.49 0.04", "C -3.07 1.80 0.30", "C -0.64 -3.94 -0.15", "C -1.87 -1.82 0.29", "C -0.66 -2.60 0.29"]}, "run_times": ["r²SCAN+rVV10 relaxations of the perfect sheet's unit in VASP, at eight lattice constants (2 atoms): 292 s on 8 vCPUs (AMD EPYC).", "r²SCAN+rVV10 relaxation in VASP, with any trials of other spin states, 19 runs (72 to 73 atoms): 642 to 13,427 s each on 16 vCPUs (AMD EPYC, Intel Xeon).", "a search for resting places and paths, by the learned potential PET-MAD-S 1.6 (73 atoms): 1,817 s on 8 vCPUs (AMD EPYC).", "r²SCAN+rVV10 relaxation of one image across its path, in VASP, 51 runs (73 atoms): 882 to 9,182 s each on 16 vCPUs (AMD EPYC, Intel Xeon).", "r²SCAN+rVV10 search for the lowest crossing of two spin states, in VASP, 3 runs (73 atoms): 16,826 to 18,570 s each on 16 vCPUs (AMD EPYC).", "r²SCAN+rVV10 search for a saddle in VASP, with the guest's vibrations and any trials of other spin states there, 6 runs (73 atoms): 3,852 to 15,009 s each on 16 vCPUs (AMD EPYC, Intel Xeon).", "r²SCAN+rVV10 search for a saddle in VASP, which didn't settle (73 atoms): 9,136 s on 16 vCPUs (AMD EPYC).", "single points in VASP, with any trials of other spin states, by r²SCAN+rVV10, rev-vdW-DF2, RPBE+D3(0), 3 runs (72 to 73 atoms): 1,383 to 12,424 s each on 16 vCPUs (AMD EPYC).", "single points in VASP, with any trials of other spin states, by r²SCAN+rVV10, HSE06+D3(BJ), 3 runs (72 to 73 atoms): 1,512 to 7,722 s each on 32 vCPUs (AMD EPYC, Intel Xeon).", "single points in VASP, with any trials of other spin states, by r²SCAN+rVV10 (72 atoms): 3,058 s on 16 vCPUs (AMD EPYC).", "the guest's vibrations by finite differences, in r²SCAN+rVV10, in VASP (73 atoms): 1,012 s on 16 vCPUs (AMD EPYC).", "single points in VASP, with any trials of other spin states, by r²SCAN+rVV10, rev-vdW-DF2, RPBE+D3(0) (1 atoms): 603 s on 8 vCPUs (AMD EPYC).", "single points in VASP, with any trials of other spin states, by r²SCAN+rVV10, HSE06+D3(BJ) (1 atoms): 312 s on 8 vCPUs (AMD EPYC).", "single points in VASP, with any trials of other spin states, by r²SCAN+rVV10 (1 atoms): 139 s on 8 vCPUs (AMD EPYC)."]}